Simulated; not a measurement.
{"formula": "Ra3In2O5Cl2", "space_group": "I4/mmm", "property": "spin–orbit splittings at the band edges", "method": {"name": "r²SCAN with spin–orbit coupling", "program": "dft", "known_error": "In our tests on 11 semiconductors with no atom heavier than tellurium, r²SCAN's split-off energies were typically 5% under the measured ones (in Carrier and Wei, arXiv:cond-mat/0403409), while its gaps are usually too narrow, and its spin splittings have had only one test against measurement (Sakano et al., arXiv:1205.3005)."}, "notes": ["The bands, and so the gap, were made self-consistent with spin–orbit coupling, with no atom moved.", "The crystal has an inversion, which with time reversal keeps every level twofold, so no band's spins are split.", "Coordinates of k are in the reciprocal axes of the conventional cell.", "The remaining notes are on the crystal's structure and ground state.", "Nearly all the compounds of Ra from which the hull is built are copies of like elements' compounds, so a missing competing phase is likelier than usual.", "The gap of an oxide of Zn, Cd, In or tetravalent Sn in r²SCAN is often half the real one."], "values": {"r²SCAN_gap_without_the_coupling_eV": 1.81, "r²SCAN_gap_with_the_coupling_eV": 1.81, "valence_top_at": "near k = (0.5, 0.5, 0.36)", "conduction_bottom_at": "Γ", "valence_spin_splitting_meV": 0, "valence_spin_splitting_coefficient_α_eV_Å": 0, "conduction_spin_splitting_meV": 0, "conduction_spin_splitting_coefficient_α_eV_Å": 0}, "structure": {"cell": {"a": 4.305, "c": 25.809}, "sites": [["Ra", "2a", 0, 0, 0], ["Ra", "4e", 0, 0, 0.1603], ["In", "4e", 0, 0, 0.4197], ["O", "2b", 0, 0, 0.5], ["O", "8g", 0, 0.5, 0.0913], ["Cl", "4e", 0, 0, 0.2954]], "relaxed_in": "r²SCAN", "starting_structure": "a guess, made by putting other elements into another crystal's structure, with its cell estimated from like compounds, by learned potentials and a fit to DFT's volumes"}, "ground_state": {"method": "r²SCAN", "program": "dft", "energy_above_hull_meV_per_atom": 0, "magnetic_order": "none"}, "notes_on_the_results": {"notes": ["Without the coupling, neither edge is a threefold level that lies clear of the other bands, so no split-off energy is given."]}, "run_times": {"this_property": ["r²SCAN+SOC single point with band energies (12 atoms, 49 k-points, with a search for the band edges over many further k-points): 2.8 min on 16 vCPUs (Intel Xeon)."]}}